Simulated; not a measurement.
{"what": "Modifying a surface, as before an etch: added H, on bare Ge(100), with buckled dimers (p(2×2))", "coverage": "10 H atoms in the cell, which is 7.8 per nm², or 5/4 for each (1×1) cell of the unreconstructed face", "series": "The coverage changes, through 2, 4, 6, 8, 10, 12 and 16 in the cell.", "method": "Plane-wave PAW DFT in our DFT code, with a smooth cutoff centred on 570 eV, a Γ-centred 3×3 mesh, a dipole correction, and Gaussian smearing of 0.02 eV, extrapolated to zero. Slabs and gases were relaxed in r²SCAN+rVV10. RPBE, rev-vdW-DF2 and HSE06 are single points on the r²SCAN+rVV10 structures and lattice, and of those only rev-vdW-DF2 has dispersion. The cell keeps the untreated lattice, so a modified layer can be strained. Energies have no zero-point, thermal or spin–orbit terms, and none is a barrier. Each slab's energy had a search for lower electronic states, spin-polarised ones included (a lighter one in HSE06). Each gas is the lowest of a few shapes, in each functional's own lowest spin, which needn't be the measured ground state.", "starting_surface": "Ge₅₆H₁₆, over 128.0 Å². The slab was cut from the bulk crystal, with 7 atomic layers and an H-capped back. The lowest 2 layers and their H are held. The p(2×2) buckling stands in for the real face's closely related c(4×2).", "search": "Basin hopping with short anneals, on the learned potentials PET-MAD-XS and PET-MAD-S (1.6), which have no spin, tried 8,929 structures, with the added atoms on the surface, in its bonds and beneath it. From the lowest, 200 more were tried on another learned potential. The lowest structures on like materials and with other added elements were also tried here, first on a learned potential. The surface's own atoms could move, but none was added or lost. A structure didn't count if a molecule had come off (but for a hydride that hydrogen bonds hold), if two like added atoms had bonded, if one lay among the held atoms, or if it stood over 6 Å above the starting top. DFT calculated 19 of them and relaxed 4, with PET-MAD-S choosing the optimiser's steps. The lowest in this cell needn't be the real surface's form, nor one that it can reach.", "known_errors": "This kind's check against measurements passed for structures, and missed for energies and levels. In r²SCAN+rVV10, 25 bond lengths of adatoms on metals, Si and Ge were off by a mean 1.3% (0.03 Å), and the commonest site was right in all 30 layers, though for I on Ni(100) the lowest structure was a rebuilt one, and not the measured overlayer. It overbound H, O, Cl and I on metals by a mean 12% of the bond to the free atom (0.41 eV in 14 cases, against a mark of 8%), and by 28% in the four with a halogen. On those 14, rev-vdW-DF2 erred by 12% and RPBE by 5%. They take the lowest calculated coverage, which can be below the measured one. In r²SCAN+rVV10, eight changes of a work function, ionisation energy or electron affinity were off by a mean 38% (0.51 eV, against a mark of 25%), and 11 of 12 measured signs were right. The largest error was 87% (2.6 eV), for O on diamond, where the search found a rebuilt layer that the real surface needn't have. No binding energy was checked on a semiconductor. Against nine measured enthalpies of reactions among main-group gases, the bare electronic energies were off by a mean 2% (0.16 eV) in r²SCAN+rVV10, 8% in RPBE, 5% in rev-vdW-DF2 and 2% in HSE06. Against four of tungsten's fluorides, which also lack spin–orbit coupling, r²SCAN+rVV10 overbound by a mean 7% (0.9 eV). Removal energies haven't been checked against measurements, and aren't etch rates. They can jump by several eV between coverages, with how well the hole heals. Of about 1,600 whose remaining atoms another calculation also reached, a fifth were over 10% lower with the rest in its lowest known form. RPBE's removal energies can be far below the others'. In one test each on Si, TiN and HfO₂, relaxing the slabs in RPBE at its own volume raised them by 1, 5 and 19% (up to 0.65 eV), which closed under a fifth of that difference. A second search, twice as hard and from another seed, ended over 0.05 eV a cell above or below the first in 3 of 78 plain overlayers, and in 33 of 76 rebuilt layers. Those 33 differed by a median 3% of the mean reaction energy (0.04 eV), and four by over 10%. On the same structures and one k-point, VASP differed from our DFT code by a mean 0.7% in both 173 reaction energies (0.01 eV) and 100 removal energies (0.03 eV). Lower structures can still have been missed. A rebuilt layer's shift of levels depends on the structure that its search ended in, which all the methods share. In 76 such layers a second search moved it by a mean 22% (0.24 eV) in r²SCAN+rVV10, and by up to 2 eV, with a change of sign. It moved 78 plain overlayers' shifts by a mean 4%, and seven of those by 0.05 to 0.5 eV.", "lowest_structure_in_r²SCAN+rVV10": "Back bonds broken in the cell: 1. Added atoms that lie beneath a neighbour: 0. Atoms other than H, N, O, S and halogens that lie over 1.2 Å from the starting places that they best match: 1 Ge (up to 1.3 Å).", "reaction_energies_eV (negative is downhill)": [{"reaction": "1/2 H₂(g) → H(surface)", "mean_from_the_starting_surface": {"r²SCAN+rVV10": -0.53, "RPBE": -0.28, "rev-vdW-DF2": -0.35, "HSE06": -0.51}, "methods_on_its_sign": "they agree", "mean_from_8_to_10_in_the_cell": {"r²SCAN+rVV10": 0.01, "RPBE": 0.1, "rev-vdW-DF2": 0.03, "HSE06": 0.04}}, {"reaction": "H(g) → H(surface)", "mean_from_the_starting_surface": {"r²SCAN+rVV10": -2.86, "RPBE": -2.57, "rev-vdW-DF2": -2.78, "HSE06": -2.78}, "methods_on_its_sign": "they agree"}], "taking_off_an_atom": {"about": "The energy to take one atom of the surface into the gas, alone or with ligands from within 5 Å. PET-MAD-S ranked up to 12 unlike atoms that have enough within that reach, mostly with only their own and the nearest others, and DFT relaxed what the easiest of those left behind. That had no further search, so each value is an upper bound on its reaction's energy in this cell. A lone atom was taken from a modified site. Bonds and moves are net changes, since a like atom can drop into the hole. Only these products were tried.", "from_this_surface": [{"leaves_as": "GeH₂(g)", "its_unpaired_electrons_in_r²SCAN+rVV10": 0, "energy_eV": {"r²SCAN+rVV10": 3.99, "RPBE": 2.73, "rev-vdW-DF2": 3.29, "HSE06": 3.72}, "methods_on_the_sign": "they agree", "bonds_cut": {"Ge–Ge": 2}, "its_ligands": "It had 2 of its 2 ligands already.", "atoms_tried": 11, "largest_move_of_the_rest_Å": 0.51}, {"leaves_as": "GeH₄(g)", "its_unpaired_electrons_in_r²SCAN+rVV10": 0, "energy_eV": {"r²SCAN+rVV10": 3.72, "RPBE": 2.36, "rev-vdW-DF2": 2.89, "HSE06": 3.53}, "methods_on_the_sign": "they agree", "bonds_cut": {"Ge–Ge": 2, "Ge–H": 2}, "its_ligands": "It had 2 of its 4 ligands, and took 2 from other atoms.", "atoms_tried": 10, "largest_move_of_the_rest_Å": 0.63, "with_the_rest_in_its_lowest_known_form": {"about": "Another calculation reached a lower structure of the remaining atoms, from another starting surface on the same held atoms. Getting there from this one may take several hops, which weren't calculated.", "energy_eV": {"r²SCAN+rVV10": 3.18, "RPBE": 1.91, "rev-vdW-DF2": 2.47, "HSE06": 2.93}}}], "from_the_starting_surface": [{"leaves_as": "Ge(g)", "its_unpaired_electrons_in_r²SCAN+rVV10": 2, "energy_eV": {"r²SCAN+rVV10": 5.17, "RPBE": 4.04, "rev-vdW-DF2": 4.58, "HSE06": 4.93}, "methods_on_the_sign": "they agree", "bonds_cut": {"Ge–Ge": 3}, "atoms_tried": 4, "largest_move_of_the_rest_Å": 0.74}]}, "the_modified_layer": {"about": "All in r²SCAN+rVV10, as means over each group. For the surface's own atoms, two numbers are the values before and after the modification. Bonds are judged by distance. A back bond joins two of the starting surface's atoms, other than H and terminal groups, and counts as broken once it's 25% longer or another atom has gone into it. ICOHP (more negative for a stronger covalent bond, and not a bond energy) and the bond order ICOBI come from our DFT code's own, still provisional projection, and compare only between bonds of the same elements. Bader's charges are left out where their basins are in doubt. Löwdin's depend on the projection, and show only trends.", "added_atoms": [{"atoms": "10 H, bonded to 1 Ge", "height_over_those_Å": 1.22, "Bader_charge_e": -0.31, "Löwdin_charge_e": -0.02, "H–Ge": {"length_Å": 1.537, "ICOHP_eV": -6.04, "ICOBI": 0.94}}], "lowest_and_highest_added_atom_over_the_starting_top_Å": [0.27, 1.04], "mean_distance_to_the_nearest_like_added_atom_Å": {"H": 2.93}, "the_surface's_atoms": [{"atoms": "6 Ge, bonded to 1 H of the added atoms", "rise_Å": 0.01, "Bader_charge_e": [0.07, 0.31], "change_of_Löwdin_charge_e": 0.04, "back_bonds_an_atom": {"before": 3.0, "kept": 3.0}, "kept_back_bonds": {"to": "Ge", "length_Å": [2.5, 2.467], "ICOHP_eV": [-4.86, -5.07], "ICOBI": [0.904, 0.898]}}, {"atoms": "2 Ge, bonded to 2 H of the added atoms", "rise_Å": 0.13, "Bader_charge_e": [0.07, 0.63], "change_of_Löwdin_charge_e": 0.11, "back_bonds_an_atom": {"before": 3.0, "kept": 2.0, "broken": 1.0}, "kept_back_bonds": {"to": "Ge", "length_Å": [2.484, 2.436], "ICOHP_eV": [-4.97, -5.27], "ICOBI": [0.89, 0.919]}}], "broken_back_bonds_in_the_cell": 1}, "levels_eV": {"about": "The edges are the highest filled and lowest empty levels on the mesh, from the vacuum over the top face. The whole slab's are often states of its untreated back. They are a thin slab's, which may be surface states, and aren't the bulk's ionisation energy or electron affinity.", "edges": {"r²SCAN+rVV10": {"before": {"whole_slab": [-4.97, -4.65]}, "after": {"whole_slab": [-4.93, -3.41]}}, "HSE06": {"before": {"whole_slab": [-5.07, -4.41]}, "after": {"whole_slab": [-5.1, -3.2]}}}, "rise_of_the_vacuum_level_over_the_held_atoms'_potential": {"r²SCAN+rVV10": -0.21, "RPBE": -0.08, "rev-vdW-DF2": -0.07, "HSE06": -0.15}}, "other_structures": {"others_that_r²SCAN+rVV10_relaxed_to_within_0.01_to_0.2_eV_a_cell": 1}, "structure": {"about": "Relaxed in r²SCAN+rVV10, in Cartesian Å, and without its 48 deepest atoms.", "cell": [[11.313, 0.0, 0.0], [0.0, 11.313, 0.0], [0.0, 0.0, 29.0]], "added": ["H 2.98 2.66 12.72", "H 8.65 8.33 12.72", "H 11.16 5.82 12.72", "H 5.50 0.15 12.72", "H 2.67 8.65 12.71", "H 0.16 11.15 12.71", "H 6.23 5.09 12.58", "H 7.84 3.47 12.53", "H 9.55 1.76 12.02", "H 4.54 6.77 11.94"], "others": ["Ge 8.56 2.75 11.39", "Ge 5.55 5.76 11.38", "Ge 3.36 2.30 11.27", "Ge 9.01 7.95 11.27", "Ge 5.13 0.53 11.27", "Ge 10.78 6.18 11.27", "Ge 2.30 9.02 11.26", "Ge 0.53 10.78 11.26", "Ge 4.28 4.19 10.02", "Ge 7.12 7.03 10.02", "Ge 7.02 1.45 10.02", "Ge 9.86 4.29 10.02", "Ge 1.33 7.15 10.00", "Ge 4.16 9.98 10.00", "Ge 1.50 1.34 10.00", "Ge 9.98 9.81 10.00", "Ge 2.80 5.64 8.69", "Ge 5.67 8.52 8.69", "Ge 8.47 11.28 8.69", "Ge 0.03 2.84 8.69", "Ge 8.44 5.61 8.52", "Ge 5.70 2.87 8.52", "Ge 2.83 0.00 8.45", "Ge 11.31 8.48 8.45"]}, "beyond_DFT": {"method": "The RPA is exact exchange and the random-phase approximation's correlation on PBEsol's orbitals, in our DFT code, as single points without spin on the r²SCAN+rVV10 structures, and rSE adds renormalised single excitations. The slabs have one shifted k-point, or 2×2 where that needed a large correction, and 10 Å or more of vacuum, and the response a cutoff of 200 eV, with our DFT code's own corrections for the mesh and that cutoff. A 2×2 mesh moved three such energies by at most 2%, and six with large corrections by 1 to 22% (about 0.02 eV at most). 400 eV moved three on Si(100) by about 1%. These values haven't been checked against measurements.", "k_mesh": "1×1", "reaction": "1/2 H₂(g) → H(surface)", "mean_from_the_starting_surface_eV": {"RPA": -0.43, "RPA+rSE": -0.48}}, "run_times": ["r²SCAN+rVV10 relaxation of the starting surface in our DFT code, with other functionals' single points (72 atoms): 644 s on 16 vCPUs (AMD EPYC).", "r²SCAN+rVV10 relaxations of a gas in our DFT code, with other functionals' single points, 5 runs (1 to 5 atoms): 29 to 498 s each on 8 vCPUs (AMD EPYC, Intel Xeon).", "r²SCAN+rVV10 relaxations with the treatment undone, in our DFT code (72 atoms): 652 s on 16 vCPUs (Intel Xeon 6975P-C).", "r²SCAN+rVV10 relaxations of the surfaces that products leave behind, in our DFT code, with other functionals' single points, 2 runs (71 to 77 atoms): 2,861 to 4,578 s each on 16 vCPUs (AMD EPYC).", "HSE06 single points in our DFT code, from r²SCAN+rVV10's states, 2 runs (71 to 82 atoms): 109 to 132 s each on one H200.", "basin hopping on the learned potentials PET-MAD-XS and PET-MAD-S (1.6), 2 runs (82 atoms): 1,541 to 1,879 s each on 16 vCPUs (AMD EPYC).", "random changes to structures, with no calculation: 10 s on 4 vCPUs (AMD EPYC).", "relaxations with a learned potential, and not DFT, 3 runs (82 atoms): 1 to 20 s each on one shared H100.", "r²SCAN+rVV10 relaxations of a coverage's candidates in our DFT code, with other functionals' single points (82 atoms): 2,570 s on 16 vCPUs (Intel Xeon).", "the RPA on PBEsol's orbitals, in our DFT code, 2 runs (72 to 82 atoms): 45 to 50 s each on one H200.", "the RPA on PBEsol's orbitals, in our DFT code (2 atoms): 11 s on one H100."]}